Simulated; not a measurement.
{"formula": "Sr2MgAu4Si3", "space_group": "P-4m2", "property": "optical response and colour of a metal", "method": {"name": "r²SCAN", "program": "dft", "known_error": "In our tests on 21 metals, its reflectance near 633 nm missed the measured one by 4 percentage points in the median, but by 19 to 28 in copper, TiN and AuAl₂, and in an earlier test by 38 in VN."}, "notes": ["The spectrum is that of independent particles, without local fields or spin–orbit coupling. The free electrons' damping isn't calculated, but taken as 0.1 eV. The transitions between bands are smeared by 0.1 eV, and their lifetimes, which would smooth peaks and dips, are left out.", "A reflectance is a flat surface's at normal incidence, and the colour is that of its mirror reflection in daylight. They and ε are means over polarisations. The film is free-standing and has that mean ε, and the sunlight is AM1.5G. The sphere is far smaller than the wavelength, and a value for a range is a mean over photon energy. The dip is the lowest clear local minimum from 390 to 750 nm, and its place is only rough.", "r²SCAN puts the filled d bands of Au too high, so any transitions from them begin too low, in a true metal by some tenths of an eV.", "The lowest plasmon is taken as the first energy at which ε₁ rises through zero with an ε₂ under 2, or under 5 if that zero is sharp. The strongest peak of energy loss can lie far higher. Over 8 eV ε₁ often grazes zero, so the plasmon can be many eV wide, and another zero could have counted. Its energy hasn't been tested against measurement."], "values": {"unscreened_plasma_energy_of_free_electrons_eV": 4.98, "least_unscreened_plasma_energy_over_polarisations_eV": 4.9, "polarisation_of_plasmon_and_onset": "none, as they are those of the mean ε", "lowest_plasmon_eV": 13.18, "interband_onset_eV": null, "reflectance_percent": {"450 nm": 48, "550 nm": 54, "633 nm": 52, "650 nm": 51}, "permittivity_at_633_nm": {"ε1": -1.1, "ε2": 14}, "dip_in_reflectance": {"wavelength_nm": 690, "reflectance_percent": 49}, "interband_ε2": {"0.5 eV": 45, "0.75 eV": 26, "1 eV": 18, "1.25 eV": 16, "1.5 eV": 13, "2 eV": 14, "3 eV": 11, "5 eV": 5.8}, "plasmonic_quality_−ε1/ε2_at_633_nm": 0.07, "colour_CIELAB": {"L*": 78, "a*": -3, "b*": 4, "C*": 5}, "sunlight_absorbed_by_an_opaque_piece_percent": 41, "daylight_through_a_10_nm_film_percent": 32, "width_of_hyperbolic_range_eV": 0.0, "absorption_of_a_small_sphere_in_water_um2_per_um3": {"400 to 700 nm": 20, "700 to 1350 nm": 7.9}, "mean_interband_ε2_from_800_to_2500_nm": 21}, "structure": {"cell": {"a": 4.409, "c": 10.573}, "sites": [["Sr", "2g", 0, 0.5, 0.2587], ["Mg", "1a", 0, 0, 0], ["Au", "1c", 0.5, 0.5, 0.5], ["Au", "1d", 0, 0, 0.5], ["Au", "2g", 0, 0.5, 0.8622], ["Si", "1b", 0.5, 0.5, 0], ["Si", "2g", 0, 0.5, 0.6281]], "relaxed_in": "r²SCAN", "starting_structure": "a calculated one from the Alexandria database"}, "ground_state": {"method": "r²SCAN", "program": "dft", "energy_above_hull_meV_per_atom": 41, "magnetic_order": "none"}, "notes_on_the_results": {"notes": ["The free electrons' plasma energy is 4.98 eV (4.9 across c and 5.1 along c). The mean ε₁ first rises through zero at 2.23 eV, but with an ε₂ of 13 that is too damped to count as a plasmon. The lowest zero that is sharp, or has little loss, is the plasmon at 13.18 eV.", "The mean ε₂ of the transitions between bands is already over 1 at 0.3 eV, the lowest energy that is looked at, so no onset is given. A clear window, in which it stays under 1 just above the plasmon, is looked for only where the plasmon lies under 5 eV.", "At 633 nm, by axis, ε is 4.5 + 14i across c and −12 + 14i along c. Depending on the polarisation, it reflects 44% across c and 69% along c, a contrast of 25 points.", "Between 0.5 and 5 eV, a small sphere of it in water absorbs with its most prominent peak at 4.26 eV, where its cross-section for each volume is 73 μm² per μm³ and ε is −1.6 + 5.1i for the polarisation that absorbs most. The sphere's plasmon needs ε₁ near −3.5 and a small ε₂.", "From 1.65 eV to 2.70 eV, ε₁ is negative for one polarisation and positive for another, and that is the widest of several such stretches. But to count as hyperbolic it has to be larger in size than ε₂ in both, and no such range is 0.05 eV wide. Within that stretch it comes nearest at 1.88 eV, where ε is 4.5 + 13i across c and −11 + 17i along c."]}, "run_times": {"this_property": ["r²SCAN single point with independent-particle optics (10 atoms, 294 k-points, 147-point k-mesh for the optics, 131 bands, k·p interpolation between the k-points): 70 s on 4 vCPUs (AMD EPYC)."]}}